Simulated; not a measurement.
{"formula": "Sc2CuAl9", "space_group": "P4/mmm", "property": "optical response and colour of a metal", "method": {"name": "r²SCAN", "program": "dft", "known_error": "In our tests on 21 metals, its reflectance near 633 nm missed the measured one by 4 percentage points in the median, but by 19 to 28 in copper, TiN and AuAl₂, and in an earlier test by 38 in VN."}, "notes": ["The spectrum is that of independent particles, without local fields or spin–orbit coupling. The free electrons' damping isn't calculated, but taken as 0.1 eV. The transitions between bands are smeared by 0.1 eV, and their lifetimes, which would smooth peaks and dips, are left out.", "A reflectance is a flat surface's at normal incidence, and the colour is that of its mirror reflection in daylight. They and ε are means over polarisations. The film is free-standing and has that mean ε, and the sunlight is AM1.5G. The sphere is far smaller than the wavelength, and a value for a range is a mean over photon energy.", "The lowest plasmon is taken as the first energy at which ε₁ rises through zero with an ε₂ under 2, or under 5 if that zero is sharp. The strongest peak of energy loss can lie far higher. Over 8 eV ε₁ often grazes zero, so the plasmon can be many eV wide, and another zero could have counted. Its energy hasn't been tested against measurement."], "structure": {"cell": {"a": 4.037, "c": 12.016}, "sites": [["Sc", "2g", 0, 0, 0.329], ["Cu", "1a", 0, 0, 0], ["Al", "1c", 0.5, 0.5, 0], ["Al", "2e", 0, 0.5, 0.5], ["Al", "2h", 0.5, 0.5, 0.3293], ["Al", "4i", 0, 0.5, 0.1529]], "relaxed_in": "r²SCAN", "starting_structure": "a calculated one from the Alexandria database"}, "values": {"unscreened_plasma_energy_of_free_electrons_eV": 4.76, "least_unscreened_plasma_energy_over_polarisations_eV": 3.66, "polarisation_of_plasmon_and_onset": "across c", "lowest_plasmon_eV": 15.63, "interband_onset_eV": null, "reflectance_percent": {"450 nm": 66, "550 nm": 69, "633 nm": 69, "650 nm": 69}, "permittivity_at_633_nm": {"ε1": -13, "ε2": 38}, "interband_ε2": {"0.5 eV": 72, "0.75 eV": 56, "1 eV": 46, "1.25 eV": 44, "1.5 eV": 57, "2 eV": 36, "3 eV": 18, "5 eV": 7.1}, "plasmonic_quality_−ε1/ε2_at_633_nm": 0.34, "colour_CIELAB": {"L*": 86, "a*": -1, "b*": 2, "C*": 3}, "sunlight_absorbed_by_an_opaque_piece_percent": 32, "daylight_through_a_10_nm_film_percent": 12, "width_of_hyperbolic_range_eV": 0.0, "absorption_of_a_small_sphere_in_water_um2_per_um3": {"400 to 700 nm": 9.5, "700 to 1350 nm": 2.9}, "mean_interband_ε2_from_800_to_2500_nm": 53}, "ground_state": {"method": "r²SCAN", "program": "dft", "energy_above_hull_meV_per_atom": 73, "magnetic_order": "none"}, "notes_on_the_results": {"notes": ["The free electrons' plasma energy is 4.76 eV (5.2 across c and 3.7 along c). The plasmon is given for light polarised across c, where the crystal conducts best. That polarisation's ε₁ first rises through zero at 1.15 eV, but with an ε₂ of 37 that is too damped to count as a plasmon. The lowest zero that is sharp, or has little loss, is the plasmon at 15.63 eV.", "Up to 8 eV, the mean ε₂ of the transitions between bands has a local peak of 57 at 1.5 eV. For light polarised across c, the ε₂ of the transitions between bands is already over 1 at 0.3 eV, the lowest energy that is looked at, so no onset is given. A clear window, in which it stays under 1 just above the plasmon, is looked for only where the plasmon lies under 5 eV.", "At 633 nm, by axis, ε is −6.7 + 34i across c and −25 + 46i along c. Depending on the polarisation, it reflects 65% across c and 76% along c, a contrast of 10 points by the unrounded values.", "The absorption of a small sphere of it in water has no strong, clear peak between 0.5 and 5 eV, but rises to 55 μm² per μm³ by 5 eV. The sphere's plasmon needs ε₁ near −3.5 and a small ε₂.", "From 0.37 eV to 1.14 eV, ε₁ is negative for one polarisation and positive for another, and that is the widest of several such stretches. But to count as hyperbolic it has to be larger in size than ε₂ in both, and no such range is 0.05 eV wide. Within that stretch it comes nearest at 0.80 eV, where ε is −21 + 50i across c and 17 + 78i along c."]}, "run_times": {"this_property": ["r²SCAN single point with independent-particle optics (12 atoms, 324 k-points, 162-point k-mesh for the optics, 106 bands, k·p interpolation between the k-points): 84 s on 4 vCPUs (AMD EPYC)."]}}